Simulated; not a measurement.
{"formula": "Sc2HfPd3Ge3", "space_group": "Amm2", "property": "relaxed structure and formation energy", "method": {"name": "r²SCAN", "program": "dft", "known_error": "On alloys and other crystals with few anions or none in our tests, it missed measured formation enthalpies by 0.05 eV per atom and volumes by 1.5% on average. Its competing phases and elements may have used any of our builds. Put on one zero, their energies agreed within 0.13 meV per atom in nine of ten, but about one magnetic run in fifty ended in another state."}, "notes": ["A learned potential took the relaxation's first steps, and DFT finished it. No distortion of lower symmetry was looked for, except any that an order of spins or orbitals brings, so the crystal may be unstable against one.", "The values with spin–orbit coupling rest on a further run, with no atom moved. All the others leave it out.", "The hull is built from a list of measured and predicted phases of these elements, in the same method. Most of those were relaxed by a learned potential and then loosely by DFT, which in a few left the potential's cell as it was.", "In our tests the cohesive energies of 22 transition metals missed by 0.4 eV per atom on average, and a compound carries its elements' errors in proportion.", "The states at the Fermi level are averaged over about 0.1 eV.", "A label such as Pd1 counts that element's sites, in the structure's order.", "Our list of phases has no other structure of this formula, so none was compared."], "structure": {"cell": {"a": 3.871, "b": 11.688, "c": 6.771}, "sites": [["Sc", "4d", 0, 0.2088, 0], ["Hf", "2a", 0, 0, 0.3713], ["Pd", "2b", 0.5, 0, 0.0381], ["Pd", "4e", 0.5, 0.1294, 0.6669], ["Ge", "2a", 0, 0, 0.7831], ["Ge", "4e", 0.5, 0.1641, 0.2931]], "relaxed_in": "r²SCAN", "before_relaxation": {"source": "a calculated one from the Open Quantum Materials Database", "space_group": "Amm2", "cell": {"a": 3.897, "b": 11.741, "c": 6.815}, "sites": [["Sc", "4d", 0, 0.2095, 0], ["Hf", "2a", 0, 0, 0.3706], ["Pd", "2b", 0.5, 0, 0.0398], ["Pd", "4e", 0.5, 0.1275, 0.6642], ["Ge", "2a", 0, 0, 0.7859], ["Ge", "4e", 0.5, 0.1654, 0.2911]]}}, "values": {"formation_energy_eV_per_atom": -0.924, "energy_above_hull_meV_per_atom": 11, "cohesive_energy_eV_per_atom": 5.19, "band_gap_eV": 0.0, "states_at_fermi_level_per_eV_per_atom": 0.58, "unenhanced_sommerfeld_coefficient_mJ_per_K2_per_mol_of_atoms": 1.37, "density_g_per_cm3": 8.73, "volume_Å3_per_atom": 17.02, "magnetic_order": "none", "formation_energy_with_spin_orbit_eV_per_atom": -0.923, "band_gap_with_spin_orbit_eV": 0.0, "states_at_fermi_level_with_spin_orbit_per_eV_per_atom": 0.58, "dimensions_of_bonding": 3, "is_polar": true, "nearest_neighbours_Å": {"Pd–Ge": 2.56, "Hf–Ge": 2.78, "Sc–Ge": 2.81}, "neighbours": {"Sc": "5 Ge (2 at 2.81, 2 at 2.82 and 1 at 2.85 Å), 6 Pd (2 at 2.93, 2 at 3.11 and 2 at 3.13 Å), 2 Hf at 3.50 and 3.51 Å and 2 Sc at 3.52 Å", "Hf": "5 Ge (4 at 2.78 and 1 at 2.79 Å), 6 Pd (2 at 2.97 and 4 at 3.17 Å) and 4 Sc (2 at 3.50 and 2 at 3.51 Å)", "Pd1": "4 Ge (2 at 2.58 and 2 at 2.59 Å), 2 Pd at 2.93 Å, 2 Hf at 2.97 Å and 4 Sc at 3.13 Å", "Pd2": "4 Ge (2 at 2.56 and 2 at 2.58 Å), 4 Sc (2 at 2.93 and 2 at 3.11 Å), 2 Pd at 2.93 and 3.03 Å and 2 Hf at 3.17 Å", "Ge1": "6 Pd (4 at 2.58 and 2 at 2.59 Å), 1 Hf at 2.79 Å and 2 Sc at 2.85 Å", "Ge2": "3 Pd (2 at 2.56 and 1 at 2.58 Å), 2 Hf at 2.78 Å and 4 Sc (2 at 2.81 and 2 at 2.82 Å)"}, "shortest_distances_of_other_pairs_Å": {"Ge–Ge": 3.83, "Hf–Hf": 3.87}, "lowest_mixture_of_other_formulas": [{"formula": "ScPdGe", "space_group": "P-62m", "share_of_atoms": 0.667, "formation_energy_eV_per_atom": -0.973, "structure_is_from": "the Materials Project"}, {"formula": "HfPdGe", "space_group": "Pnma", "share_of_atoms": 0.333, "formation_energy_eV_per_atom": -0.859, "structure_is_by_analogy": true}], "energy_above_that_mixture_meV_per_atom": 11}, "notes_on_the_results": {"notes": ["The formation energy is relative to hcp Sc (ferromagnetic in r²SCAN, unlike the real metal; the moments lower that metal by about 40 meV per Sc atom), hcp Hf, fcc Pd (ferromagnetic in r²SCAN, unlike the real metal; the moments lower that metal by about 10 meV per Pd atom) and diamond Ge.", "No lower state came from starting with parallel spins."]}, "run_times": {"relaxation_and_ground_state": ["The learned potential PET-MAD, first guess at the structure, which DFT may not use (9 atoms): 12 s on 4 vCPUs (AMD EPYC).", "r²SCAN single point, 5 runs (9 atoms): from 15 s (224 k-points, light settings) to 33 s (540 k-points) on 4 vCPUs (AMD EPYC), summing to 2.1 min.", "r²SCAN relaxation (9 atoms, 240 k-points, 6 steps): 11 s on 16 vCPUs (AMD EPYC).", "r²SCAN single point with band energies (9 atoms, 300 k-points, bands at 240 k-points): 20 s on 16 vCPUs (AMD EPYC).", "r²SCAN single point with density of states (9 atoms, 150 k-points, 1,200-point k-mesh for the density of states): 15 s on 16 vCPUs (AMD EPYC).", "r²SCAN+SOC single point with density of states (9 atoms, 150 k-points, 1,200-point k-mesh for the density of states): 46 s on 16 vCPUs (AMD EPYC).", "Together these used 34 vCPU-minutes."]}}